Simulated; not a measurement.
{"formula": "SrCaBiCmO6", "space_group": "P-1", "property": "electric field gradients and quadrupole couplings", "method": {"name": "r²SCAN", "program": "dft", "known_error": "In our tests on 74 crystals, none a known magnet or with a U, 83 quadrupole couplings lay typically 10% from the measured ones, but small ones can be far off, and in four salts with nearly degenerate d orbitals Fe's Mössbauer splittings were mostly 1.6 to 3 times too large."}, "notes": ["The gradients are for atoms at rest. Vzz is the tensor's principal value of largest size. A coupling is the size of eQVzz/h, for the isotope's tabulated quadrupole moment Q (Stone, IAEA, INDC(NDS)-0833, 2021, and for Bi arXiv:2503.19488). A site's number counts its element's sites in the structure's order. The gradients are calculated with harder PAW data than usual, which can change the gradients at elements other than Bi by about a tenth.", "Spin–orbit coupling is left out, which can move the gradients at and beside Bi and Cm. In our tests it moved some heavy elements' by next to nothing, and Bi's in Bi₂Se₃ by over half.", "The gradients are those of the magnetic state, whose order, uneven filling of the orbitals or slight distortion can give a site a gradient or an asymmetry that the structure's symmetry forbids. Where it makes a site's atoms differ, the largest is given. An NQR line leaves out the hyperfine field of that order, which would split it.", "The remaining notes are on the crystal's structure and ground state.", "Nearly all the compounds of Cm from which the hull is built are copies of like elements' compounds, so a missing competing phase is likelier than usual.", "The ground state's band edges weren't searched for again with spin–orbit coupling, so its gap with that may be too wide. The ground state's two gaps alone don't show whether spin–orbit coupling has inverted the bands.", "The gap in r²SCAN is typically 20 to 30% too narrow, by our tests.", "With spin–orbit coupling a gap in r²SCAN is usually too narrow, unless the bands are inverted, so it needn't be nearer the real one than the gap without.", "r²SCAN can choose the wrong magnetic order, or give one to a crystal that really has none."], "caution": "Some of these results are doubtful; see the notes after them.", "values": {"sites": {"Sr": {"Vzz_1e21_V_per_m2": -4.56, "asymmetry": 0.29, "isotope": "87Sr", "quadrupole_coupling_size_MHz": 33.6, "highest_NQR_line_MHz": 5.56}, "Ca": {"Vzz_1e21_V_per_m2": -3.63, "asymmetry": 0.34, "isotope": "43Ca", "quadrupole_coupling_size_MHz": 3.58, "highest_NQR_line_MHz": 0.757}, "Bi1": {"Vzz_1e21_V_per_m2": 6.13, "asymmetry": 0.35, "Vzz_axis": "at 69° to its shortest bond (to O)", "isotope": "209Bi", "quadrupole_coupling_size_MHz": 62.6, "highest_NQR_line_MHz": 10.3}, "Bi2": {"Vzz_1e21_V_per_m2": -6.63, "asymmetry": 0.72, "Vzz_axis": "at 25° to its shortest bond (to O)", "isotope": "209Bi", "quadrupole_coupling_size_MHz": 67.7, "highest_NQR_line_MHz": 10.8}, "Cm1": {"Vzz_1e21_V_per_m2": null}, "Cm2": {"Vzz_1e21_V_per_m2": null}, "O1": {"Vzz_1e21_V_per_m2": 8.66, "asymmetry": 0.06, "isotope": "17O", "quadrupole_coupling_size_MHz": 5.36, "highest_NQR_line_MHz": 1.61}, "O2": {"Vzz_1e21_V_per_m2": 8.63, "asymmetry": 0.31, "isotope": "17O", "quadrupole_coupling_size_MHz": 5.34, "highest_NQR_line_MHz": 1.57}, "O3": {"Vzz_1e21_V_per_m2": 8.78, "asymmetry": 0.3, "isotope": "17O", "quadrupole_coupling_size_MHz": 5.44, "highest_NQR_line_MHz": 1.6}, "O4": {"Vzz_1e21_V_per_m2": 8.65, "asymmetry": 0.13, "isotope": "17O", "quadrupole_coupling_size_MHz": 5.36, "highest_NQR_line_MHz": 1.6}, "O5": {"Vzz_1e21_V_per_m2": 8.64, "asymmetry": 0.16, "isotope": "17O", "quadrupole_coupling_size_MHz": 5.35, "highest_NQR_line_MHz": 1.6}, "O6": {"Vzz_1e21_V_per_m2": 8.87, "asymmetry": 0.11, "isotope": "17O", "quadrupole_coupling_size_MHz": 5.49, "highest_NQR_line_MHz": 1.64}}}, "structure": {"cell": {"a": 5.844, "b": 6.054, "c": 8.418, "alpha": 90.05, "beta": 89.82, "gamma": 89.89}, "sites": [["Sr", "2i", 0.0112, 0.5529, 0.7482], ["Ca", "2i", 0.4855, 0.0489, 0.7512], ["Bi", "1a", 0, 0, 0], ["Bi", "1h", 0.5, 0.5, 0.5], ["Cm", "1b", 0, 0, 0.5], ["Cm", "1e", 0.5, 0.5, 0], ["O", "2i", 0.125, 0.0382, 0.2365], ["O", "2i", 0.1839, 0.2878, 0.9406], ["O", "2i", 0.2038, 0.3143, 0.5464], ["O", "2i", 0.2927, 0.814, 0.9354], ["O", "2i", 0.3224, 0.7942, 0.5684], ["O", "2i", 0.3992, 0.566, 0.2627]], "relaxed_in": "r²SCAN", "starting_structure": "a guess, made by putting other elements into another crystal's structure, with its cell estimated from like compounds, by learned potentials and a fit to DFT's volumes"}, "ground_state": {"method": "r²SCAN", "program": "dft", "energy_above_hull_meV_per_atom": 17, "magnetic_order": "antiferromagnetic"}, "notes_on_the_results": {"notes": ["In 10²¹ V/m², Vzz comes out as −15.4 (asymmetry 0.75) at Cm1 and −16.4 (asymmetry 0.82) at Cm2. That isn't given as a value, since the f shell may be partly filled, and this calculation can't be relied on for which of its orbitals are filled.", "By Löwdin's projections, Bi1's p orbital along the axis of Vzz holds 0.56 electrons, and the two across it 0.57 each on average; Bi2's p orbital along the axis of Vzz holds 0.57 electrons, and the two across it 0.56 each on average. These counts move charge from anions to cations, so they compare only between sites with like neighbours, and to about 0.03 electron. In our tests an imbalance of under 0.2 electron followed the gradient poorly.", "Where the asymmetry is near 1, Vzz's sign and axis say little."]}, "run_times": {"this_property": ["r²SCAN single point with electric field gradients (40 atoms, 84 k-points, spin-polarised, 800 eV cutoff): 7.3 min on 16 vCPUs (Intel Xeon).", "r²SCAN single point (40 atoms, 84 k-points, spin-polarised): 5.5 min on 16 vCPUs (Intel Xeon).", "Together these used 3.4 vCPU-hours."]}}